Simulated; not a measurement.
{"formula": "Sc2Pt2Si", "space_group": "C2/c", "property": "plasma frequency and Fermi velocity", "method": {"name": "r²SCAN", "program": "The DFT code and BoltzTraP2 26.3.1", "known_error": "In our tests on 28 metals, its plasma frequencies missed the measured ones by 13% in the median and were mostly too high, most of all in the magnets Fe and FeSn, at 1.7 and 2.6 times the measured."}, "notes": ["BoltzTraP2 interpolated the bands from 897 irreducible k-points. The sums over the Fermi surface are at 300 K, without spin–orbit coupling. The plasma frequency is Drude's, unscreened. All electrons are taken to have one mean free path λ, which isn't calculated. Correlations that make electrons heavier are left out."], "values": {"plasma_frequency_eV": 2.31, "rms_fermi_velocity_1e5_m_per_s": 2.87, "resistivity_times_mean_free_path_1e-16_ohm_m2": 29.0, "lowest_plasma_frequency_eV": 1.77, "highest_plasma_frequency_eV": 2.55, "resistivity_times_mean_free_path_along_best_axis_1e-16_ohm_m2": 23.9, "resistivity_times_mean_free_path_along_worst_axis_1e-16_ohm_m2": 45.8}, "structure": {"cell": {"a": 9.393, "b": 5.536, "c": 6.991, "beta": 107.33}, "sites": [["Sc", "8f", 0.1556, 0.1147, 0.1522], ["Pt", "8f", 0.1246, 0.3808, 0.4821], ["Si", "4e", 0, 0.7043, 0.25]], "relaxed_in": "r²SCAN", "starting_structure": "a calculated one from the Alexandria database"}, "ground_state": {"method": "r²SCAN", "program": "dft", "energy_above_hull_meV_per_atom": 90, "magnetic_order": "none"}, "notes_on_the_results": {"notes": ["The plasma frequency is 2.55 eV along b, 2.53 at 20° from [10−1] and 1.77 at 3° from [101], with a root mean square of 2.31. On their own k-mesh, these sums have 0.43 states per eV and atom at the Fermi level.", "The resistivity times λ is 23.9 × 10⁻¹⁶ Ω m² along b, 25.1 at 19° from [10−1] and 45.8 at 2° from [101], with a harmonic mean of 29.0."]}, "run_times": {"this_property": ["r²SCAN single point with band energies, 5 runs (10 atoms, 245 k-points): from 8 s (bands at 128 k-points) to 15 s (bands at 320 k-points) on 16 vCPUs (AMD EPYC), summing to 67 s.", "BoltzTraP2, band interpolation and Boltzmann transport, 3 runs (10 atoms, 7 bands): from 5 s (128 irreducible k-points) to 6 s (320 irreducible k-points) on 4 vCPUs (Intel Xeon), summing to 16 s.", "Together these used 19 vCPU-minutes."]}}